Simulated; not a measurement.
{"formula": "Na3Mn3GeO8", "space_group": "C2/m", "property": "electric field gradients and quadrupole couplings", "method": {"name": "r²SCAN+U (U = 1.7 eV on Mn)", "program": "dft", "known_error": "In our tests on 74 crystals, none a known magnet or with a U, 83 quadrupole couplings lay typically 10% from the measured ones, but small ones can be far off, and in four salts with nearly degenerate d orbitals Fe's Mössbauer splittings were mostly 1.6 to 3 times too large."}, "notes": ["The gradients are for atoms at rest. Vzz is the tensor's principal value of largest size. A coupling is the size of eQVzz/h, for the isotope's tabulated quadrupole moment Q (Stone, IAEA, INDC(NDS)-0833, 2021). A site's number counts its element's sites in the structure's order.", "The remaining notes are on the crystal's structure and ground state.", "In our tests on oxides, the gap in r²SCAN with a U missed measured ones by 0.5 eV on average, and was about as often too wide as too narrow.", "r²SCAN+U can choose the wrong magnetic order, or give one to a crystal that really has none."], "caution": "Some of these results are doubtful; see the notes after them.", "structure": {"cell": {"a": 10.961, "b": 5.703, "c": 6.369, "beta": 121.98}, "sites": [["Na", "2a", 0, 0, 0], ["Na", "4e", 0.25, 0.25, 0], ["Mn", "2d", 0, 0.5, 0.5], ["Mn", "4f", 0.25, 0.25, 0.5], ["Ge", "2c", 0, 0, 0.5], ["O", "4i", 0.2148, 0, 0.6739], ["O", "4i", 0.2525, 0, 0.3007], ["O", "8j", -0.0002, 0.2429, 0.3001]], "relaxed_in": "r²SCAN+U (U = 1.7 eV on Mn)", "starting_structure": "a calculated one from the Alexandria database"}, "values": {"sites": {"Na1": {"Vzz_1e21_V_per_m2": -1.02, "asymmetry": 0.2, "Vzz_axis": "at 42° to its shortest bond (to O)", "isotope": "23Na", "quadrupole_coupling_size_MHz": 2.57, "highest_NQR_line_MHz": 1.29}, "Na2": {"Vzz_1e21_V_per_m2": -1.42, "asymmetry": 0.83, "Vzz_axis": "at 36° to its shortest bond (to O)", "isotope": "23Na", "quadrupole_coupling_size_MHz": 3.57, "highest_NQR_line_MHz": 1.98}, "Mn1": {"Vzz_1e21_V_per_m2": 2.55, "asymmetry": 0.9, "isotope": "55Mn", "quadrupole_coupling_size_MHz": 20.3, "highest_NQR_line_MHz": 5.47}, "Mn2": {"Vzz_1e21_V_per_m2": 2.29, "asymmetry": 0.73, "isotope": "55Mn", "quadrupole_coupling_size_MHz": 18.3, "highest_NQR_line_MHz": 5.06}, "Ge": {"Vzz_1e21_V_per_m2": 10.0, "asymmetry": 0.28, "isotope": "73Ge", "quadrupole_coupling_size_MHz": 47.5, "highest_NQR_line_MHz": 7.87}, "O1": {"Vzz_1e21_V_per_m2": -3.57, "asymmetry": 0.89, "isotope": "17O", "quadrupole_coupling_size_MHz": 2.21, "highest_NQR_line_MHz": 0.594}, "O2": {"Vzz_1e21_V_per_m2": -3.36, "asymmetry": 0.55, "isotope": "17O", "quadrupole_coupling_size_MHz": 2.08, "highest_NQR_line_MHz": 0.593}, "O3": {"Vzz_1e21_V_per_m2": 4.76, "asymmetry": 0.85, "isotope": "17O", "quadrupole_coupling_size_MHz": 2.95, "highest_NQR_line_MHz": 0.799}}}, "ground_state": {"method": "r²SCAN+U", "program": "dft", "energy_above_hull_meV_per_atom": 10, "magnetic_order": "ferrimagnetic", "kind_of_order_is_decided_in_this_method": false}, "notes_on_the_results": {"notes": ["The gradients are those of the magnetic state, whose order, uneven filling of the orbitals or slight distortion can give a site a gradient or an asymmetry that the structure's symmetry forbids. Where it makes a site's atoms differ, the largest is given. Vzz runs from +2.01 to +2.29 at Mn2. An NQR line leaves out the hyperfine field of that order, which would split it.", "Where the asymmetry is near 1, Vzz's sign and axis say little.", "The remaining notes are on the crystal's structure and ground state.", "The magnetic order is undecided, since the lowest states are too close to rank with confidence.", "The gap depends on the order: in r²SCAN+U and on the same k-points, another state, with opposed spins and no net moment, has a gap that is 0.09 eV wider.", "The electrons with a U may settle in several states, and this is the lowest that a search found in this cell."]}, "run_times": {"this_property": ["r²SCAN+U single point with electric field gradients (15 atoms, 240 k-points, spin-polarised): 33 s on 16 vCPUs (Intel Xeon)."]}}